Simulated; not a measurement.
{"formula": "Ca3OsN3", "space_group": "P6_3/m", "property": "relaxed structure and formation energy", "method": {"name": "r²SCAN", "program": "dft", "known_error": "On compounds other than oxides and halides in our tests, it missed measured formation enthalpies by 0.06 eV per atom and volumes by 1.6% on average. Its competing phases and elements may have used any of our builds. Put on one zero, their energies agreed within 0.13 meV per atom in nine of ten, but about one magnetic run in fifty ended in another state."}, "notes": ["A learned potential took the relaxation's first steps, and DFT finished it. No distortion of lower symmetry was looked for, except any that an order of spins or orbitals brings, so the crystal may be unstable against one.", "The values with spin–orbit coupling rest on a further run, with no atom moved and the spins started along c. All the others leave it out.", "The hull is built from a list of measured and predicted phases of these elements, in the same method. Most of those were relaxed by a learned potential and then loosely by DFT, which in a few left the potential's cell as it was.", "In our tests the cohesive energies of 22 transition metals missed by 0.4 eV per atom on average, and a compound carries its elements' errors in proportion.", "The states at the Fermi level are averaged over about 0.1 eV.", "The formation energy is relative to fcc Ca, hcp Os and N₂ molecules.", "The magnetic orders were compared without spin–orbit coupling, which is strong on Os, and can change which is lowest.", "r²SCAN can give a metal moments that are too large, or that the real one lacks, and can choose the wrong order."], "structure": {"cell": {"a": 7.375, "c": 4.956}, "sites": [["Ca", "6h", 0.3549, 0.095, 0.25], ["Os", "2c", "1/3", "2/3", 0.25], ["N", "6h", 0.1002, 0.7014, 0.25]], "relaxed_in": "r²SCAN", "before_relaxation": {"source": "a calculated one, made by putting other elements into a structure from the Materials Project or the Crystallography Open Database and relaxing it with the learned potential PET-OMat", "space_group": "P6_3/m", "cell": {"a": 7.365, "c": 5.005}, "sites": [["Ca", "6h", 0.3604, 0.1005, 0.25], ["Os", "2c", "1/3", "2/3", 0.25], ["N", "6h", 0.1039, 0.7132, 0.25]]}}, "values": {"formation_energy_eV_per_atom": -0.813, "energy_above_hull_meV_per_atom": 67, "cohesive_energy_eV_per_atom": 4.92, "band_gap_eV": 0.0, "states_at_fermi_level_per_eV_per_atom": 0.26, "unenhanced_sommerfeld_coefficient_mJ_per_K2_per_mol_of_atoms": 0.62, "density_g_per_cm3": 5.01, "volume_Å3_per_atom": 16.68, "magnetic_order": "antiferromagnetic", "kind_of_order_is_decided_in_this_method": true, "net_moment_μB_per_formula_unit": 0.0, "formation_energy_with_spin_orbit_eV_per_atom": -0.81, "band_gap_with_spin_orbit_eV": 0.0, "states_at_fermi_level_with_spin_orbit_per_eV_per_atom": 0.34, "dimensions_of_bonding": 3, "is_polar": false, "nearest_neighbours_Å": {"Os–N": 1.86, "Ca–N": 2.47}, "neighbours": {"Ca": "5 N at 2.47 to 2.83 Å [distorted CaN₅ square pyramid]", "Os": "3 N at 1.86 Å [OsN₃ trigonal plane]", "N": "1 Os at 1.86 Å and 5 Ca at 2.47 to 2.83 Å"}, "shortest_distances_of_other_pairs_Å": {"Ca–Os": 3.08, "Ca–Ca": 3.41}, "lowest_mixture_of_other_formulas": [{"formula": "Ca5Os2N6", "space_group": "C2/m", "share_of_atoms": 0.696, "formation_energy_eV_per_atom": -0.793, "structure_is_by_analogy": true}, {"formula": "Ca3N2", "space_group": "Ia-3", "share_of_atoms": 0.268, "formation_energy_eV_per_atom": -0.953, "structure_is_from": "the Materials Project"}, {"formula": "Os", "share_of_atoms": 0.036}], "energy_above_that_mixture_meV_per_atom": -6}, "notes_on_the_results": {"notes": ["Through its 5 N, Ca shares edges with 6 Ca and 1 Os, and corners with 8 Ca (Ca–N–Ca 85 to 167°) and 3 Os. Through its 3 N, Os shares edges with 3 Ca, and corners with 9 Ca.", "The crystal lies 67 meV per atom above another structure of this formula, one from OQMD in space group Cmcm. That structure has a formation energy of −0.879 eV per atom and 15.6 Å³ per atom, and is listed with 14 atoms in its primitive cell. On its own mesh of k-points, that structure's gap is zero in r²SCAN (a full calculation may find another magnetic order, and a gap that differs by about 1 eV).", "The relaxed crystal is itself among the listed phases, one built by analogy with a form of Ca₃FeN₃.", "It has no gap, as the valence and conduction bands overlap, by at least 0.27 eV.", "With spin–orbit coupling it has no gap, as the valence and conduction bands overlap by at least 0.12 eV. Without it there is none, as they overlap by at least 0.27 eV. The two overlaps come from different k-points, so a change in them needn't all be the coupling's."]}, "run_times": {"relaxation_and_ground_state": ["r²SCAN single point, 4 runs (14 atoms): from 8 s (216 k-points, light settings) to 24 s (96 k-points, spin-polarised, light settings) on 4 vCPUs, summing to 61 s.", "r²SCAN single point, 13 runs (spin-polarised): from 9 s (14 atoms, 288 k-points, light settings) to 2.2 min (28 atoms, 144 k-points, light settings) on 16 vCPUs, summing to 5.4 min.", "r²SCAN single point (28 atoms, 144 k-points, spin-polarised, light settings): 4 s on one H100 GPU.", "r²SCAN relaxation (14 atoms, 200 k-points, spin-polarised, 9 steps): 38 s on 4 vCPUs (AMD EPYC 9R45).", "r²SCAN relaxation, 6 runs (spin-polarised): from 16 s (14 atoms, 200 k-points, 6 steps) to 64 s (14 atoms, 150 k-points, 12 steps) on 16 vCPUs, summing to 4.6 min.", "r²SCAN single point with band energies, 3 runs (14 atoms, 490 k-points, spin-polarised): from 23 s (bands at 15 k-points) to 91 s (bands at 399 k-points) on 16 vCPUs (Intel Xeon), summing to 2.7 min.", "r²SCAN single point with density of states (14 atoms, 96 k-points, 768-point k-mesh for the density of states, spin-polarised): 38 s on 16 vCPUs (Intel Xeon).", "r²SCAN+SOC single point with density of states (14 atoms, 96 k-points, 768-point k-mesh for the density of states): 1.8 min on 16 vCPUs (Intel Xeon).", "r²SCAN+SOC single point with band energies (14 atoms, 96 k-points, bands at 11 k-points): 46 s on 16 vCPUs (Intel Xeon).", "Together these used 4.4 vCPU-hours and 4 s of an H100."]}}